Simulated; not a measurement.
{"formula": "La3S4", "space_group": "I-43d", "property": "relaxed structure and ground state", "method": {"name": "B3LYP", "program": "dft", "in_general": "The crystal is relaxed with density functional theory in a plane-wave PAW code, using B3LYP, a hybrid functional that was fitted to molecules, with a fifth of exact exchange, with spin. DFT starts from a learned potential's guess (PET-MAD or PET-OMat) where that lies near the starting structure, and from the starting structure too where the guess goes far. A few collinear magnetic orders are tried wherever a moment survives, and the relaxation keeps the starting symmetry unless such an order lowers it. All this is at 0 K, for perfectly ordered crystals, without zero-point energy, spin–orbit coupling, a Hubbard U or long-range dispersion forces. Here r²SCAN relaxes each crystal first and searches its magnetic orders. B3LYP then relaxes it again on a coarser k-mesh, and its energy is corrected to the usual mesh by the change that r²SCAN shows between the two. In HSE06, where we tested it, that leaves an error of about 2 meV per atom in an insulator, and up to 20 in a metal. Where both functionals give a crystal no moments and a gap of over 0.15 eV, and r²SCAN shows that the coarser mesh displaces its structure, that is corrected in the same way."}, "notes": ["B3LYP began from r²SCAN's result, and ran on a coarser k-mesh. Its energy is corrected to the usual mesh by the change that r²SCAN shows between the two, which in a metal leaves it uncertain by 5 to 20 meV per atom."], "structure": {"cell": {"a": 8.874}, "sites": [["La", "12a", 0.375, 0, 0.25], ["S", "16c", 0.0721, 0.0721, 0.0721]], "relaxed_in": "B3LYP", "starting_structure": "a measured one from the Crystallography Open Database", "before_relaxation": {"space_group": "I-43d", "cell": {"a": 8.73}, "sites": [["La", "12a", 0.375, 0, 0.25], ["S", "16c", 0.075, 0.075, 0.075]]}}, "values": {"volume_Å3_per_atom": 24.96, "density_g_per_cm3": 5.18, "formation_energy_eV_per_atom": -2.385, "band_gap_eV": 0.0, "magnetic_order": "none"}, "measured": ["Measured at an unlisted temperature: a = 8.730 Å (Bulletin de la Societe Chimique de France, page 30, 1969; COD 1539565). The relaxed volume is 5.0% larger. In the measured cell, the relaxed fractional coordinates put every atom within 0.05 Å of its measured place."], "notes_on_the_results": {"notes": ["Relaxed La₃S₄: space group I-43d, 14 atoms in the primitive cell, 24.96 Å³ per atom, 5.18 g/cm³", "Neighbours: La has 8 S (4 at 2.97 and 4 at 3.18 Å). S has 6 La (3 at 2.97 and 3 at 3.18 Å).", "Formation energy: −2.385 eV per atom, from double hcp La (space group P6_3/mmc) and orthorhombic S₈ (space group Fddd).", "Magnetism: no moments. No lower state with moments came from a search in r²SCAN. B3LYP wasn't started with opposed spins, with which it often opens a gap in a salt whose d levels are partly filled. So such a state may lie lower.", "r²SCAN had relaxed the crystal to 23.99 Å³ per atom.", "Band gap (B3LYP): none, so it is a metal."]}, "run_times": {"this_calculation": ["r²SCAN single point, 11 runs (14 atoms): from 6 s (5×5×5 k-mesh, light settings) to 22 s (5×5×5 k-mesh, spin-polarised, light settings) on 4 vCPUs (AMD EPYC), summing to 2.2 min.", "r²SCAN single point, 3 runs (spin-polarised, light settings): from 9 s (14 atoms, 5×5×5 k-mesh) to 26 s (28 atoms, 64 k-points) on 16 vCPUs (AMD EPYC), summing to 56 s.", "r²SCAN relaxation (14 atoms, 5×5×5 k-mesh, 4 steps): 15 s on 16 vCPUs (Intel Xeon).", "r²SCAN+U single point, 12 runs (14 atoms): from 12 s (5×5×5 k-mesh, light settings) to 43 s (256 k-points, spin-polarised) on 4 vCPUs, summing to 4.9 min.", "r²SCAN+U single point, 10 runs (spin-polarised): from 13 s (14 atoms, 32 k-points, light settings) to 1.8 min (28 atoms, 64 k-points, light settings) on 16 vCPUs (AMD EPYC), summing to 6.4 min.", "B3LYP relaxation (14 atoms, 32 k-points, 5 steps): 2.2 min on 16 vCPUs (AMD EPYC).", "Together these used 3.1 vCPU-hours."]}}